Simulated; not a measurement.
{"formula": "RbTlGeSe2S", "space_group": "C2/m", "property": "refractive index and optical absorption", "method": {"name": "r²SCAN+rVV10 by independent particles, moved to HSE06's gap, without excitons, local fields, phonons or spin–orbit coupling", "program": "dft", "known_error": "In our tests on 54 crystals with direct gaps over 1.2 eV, it missed the refractive index measured below the gap by 3% on average, while Abbe numbers were about a quarter too high, and absorption near the edge was often only half the measured."}, "notes": ["If p, d or f levels of Tl form a band edge, spin–orbit coupling mixes them, which can brighten a weak or forbidden transition, though not one that parity forbids.", "The onsets share the error of HSE06's gap. In our tests on 150 semiconductors to which it gave 1 to 4 eV, HSE06 missed the measured gap by 0.3 eV on average, and was up to about 1 eV too narrow in ionic ones.", "Coordinates of k are in the reciprocal axes of the conventional cell.", "The remaining notes are on the crystal's structure and ground state.", "The gap in r²SCAN+rVV10 is typically 20 to 30% too narrow, by our tests."], "caution": "Some of these results are doubtful; see the notes after them.", "values": {"refractive_index_at_long_wavelengths": 2.42, "electronic_permittivity": 5.86, "refractive_index_at_589_nm": 2.66, "refractive_index_at_589_nm_by_polarisation": {"along b": 2.52, "at 8° from c": 2.67, "nearly perpendicular to the bc plane": 2.78}, "birefringence_at_long_wavelengths": 0.206, "birefringence_at_589_nm": 0.258, "abbe_number": null, "onset_of_direct_absorption_at_1_per_μm_eV": 2.62, "onset_above_band_gap_eV": 0.38, "onset_of_direct_absorption_at_10_per_μm_eV": 2.8, "direct_absorption_at_589_nm_per_μm": 0, "efficiency_of_an_ideal_solar_cell_0.5_μm_thick_by_direct_absorption_percent": 8.7}, "structure": {"cell": {"a": 13.204, "b": 6.858, "c": 9.783, "beta": 124.95}, "sites": [["Rb", "4i", 0.2176, 0, 0.8372], ["Tl", "4i", 0.397, 0, 0.6133], ["Ge", "4i", 0.1129, 0, 0.1852], ["Se", "4i", 0.1021, 0, 0.4118], ["Se", "4i", 0.3119, 0, 0.2507], ["S", "4g", 0, 0.2445, 0]], "relaxed_in": "r²SCAN+rVV10", "starting_structure": "a calculated one from the Open Quantum Materials Database"}, "ground_state": {"method": "r²SCAN+rVV10", "program": "dft", "energy_above_hull_meV_per_atom": 0, "magnetic_order": "none"}, "notes_on_the_results": {"notes": ["Every transition is moved up by 0.45 eV, which makes the least direct gap 2.55 eV, as in HSE06. The band gap in HSE06 is 2.24 eV, and without phonons nothing is absorbed between the two.", "The transition across r²SCAN+rVV10's least direct gap, at the zone-boundary point k = (0.5, 0.5, 0), is forbidden or nearly so: its Kane energy 2|p|²/m is under 0.01 eV. The first transition at that point whose mean Kane energy is 1 eV or more lies 0.50 eV higher.", "The polarisations' onsets lie close together: their spread, from where one reaches 1 per μm to where all do, is 0.06 eV.", "Up to 10 eV, the mean ε₂, smoothed by 0.1 eV, has peaks of 8.1 at 5.3 eV and 8.0 at 6.8 eV.", "The mean index rises by 0.3243 from 656 to 486 nm, for an Abbe number of 5.1, which doesn't count, since the crystal absorbs at or near those wavelengths.", "Sunlight (AM1.5G) offers 9.9 mA/cm² above the band gap of 2.24 eV, of which a film 500 nm thick on a mirror, with no reflection at its front, absorbs 4.9 by direct transitions. With only the radiative loss of a perfect absorber with that gap, a film's efficiency would be 8.7%. With so indirect a gap a real film also absorbs with a phonon's help, as silicon does, and could be far more efficient.", "Spin–orbit coupling, which is left out, narrows the least direct gap by 0.09 eV, and may move the onsets by as much.", "The remaining notes are on the crystal's structure and ground state.", "The crystal's relaxation began in space group P-1 with 12 atoms in the primitive cell, and ended within 0.03 Å of the higher symmetry of space group C2/m."]}, "run_times": {"this_property": ["HSE06 single point with band energies (12 atoms, 36 k-points, bands at 9 k-points): 39 s on 32 vCPUs (Intel Xeon).", "r²SCAN+rVV10 single point with independent-particle optics (12 atoms, 48 k-points, 138 bands, k·p interpolation between the k-points): 35 s on 16 vCPUs (Intel Xeon).", "r²SCAN+rVV10 single point with independent-particle optics (12 atoms, 48 k-points, 1 k-point for the optics, 23 empty bands): 20 s on 16 vCPUs (Intel Xeon).", "Together these used 35 vCPU-minutes."]}}